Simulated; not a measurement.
{"material": "amorphous Si₅₉Sr₂₄La₁₇ oxynitride with 34% N", "nominal_atomic_percent": {"La": 6.99, "N": 20.02, "O": 38.86, "Si": 24.26, "Sr": 9.87}, "how_its_cells_were_made": "The learned potential PET-MAD-S 1.6 cooled 6 melts of about 100 atoms (starting temperature 4000 to 4300 K) at 88 to 94 K/ps, with its pressure corrected to DFT's, to 45% of their starting temperature, and then to 300 K in a few ps. VASP, in r²SCAN+rVV10 without spin, then relaxed each glass's atoms and volume at 0 K. Springs kept the hot anions from pairing. So fast a quench leaves more disorder than a real glass has, and the composition may really crystallise or unmix.", "cells": 6, "density": {"method": "The volume that VASP's r²SCAN+rVV10 gave after the learned potential's quench.", "known_error": "It was 4% from the measured density (root mean square) in 45 oxide glasses and dense films.", "g_per_cm3": 3.95}, "thermal_conductivity": {"method": "Calculated by the harmonic theory of Allen and Feldman, in r²SCAN+rVV10 without spin, by our plane-wave PAW DFT code. That relaxed each cell's atoms again at its volume, to 0.003 eV/Å, and found its force constants by perturbation theory, at 500 eV and Γ. They were interpolated to 4×4×4 wavevectors, with the long-ranged forces of the Born charges. A mode's diffusivity sums its couplings to the others by the heat flux, and we gave that sum's delta function a Gaussian's standard deviation of 1.3 meV, which is four spacings of the lower half of the modes. The modes have Bose–Einstein statistics, and the structure is frozen at every temperature. Anharmonicity, the long free paths of sound waves, any electrons' heat and a film's interfaces are left out.", "known_error": "It usually reads low, and it failed its check on films. For about 55 bulk oxide glasses at room temperature, it gave a median 0.8 of the measured value, and 0.65 to 1.1 for eight in ten. About a quarter of those were measured as diffusivities, which we multiplied by our own heat capacities. For 19 oxide and nitride films the median was 0.8 too, but that range was 0.5 to 1.6, and it predicted the changes between one laboratory's films no better than assuming none. In–Zn and In–Ga–Zn oxides read 0.45 to 0.75, and no oxide of Hf or Zr could be checked. Other temperatures are nearly unchecked, and the cold values can be much lower still, as Si₃N₄'s was at 100 K.", "numerical_tests": "In tests on three to fourteen oxide cells each, other k-points, a higher cutoff or HSE06 moved the value at 300 K by under 2%. Twice the atoms moved Al₂O₃'s by 2%, and SiO₂'s by −1 ± 8%. VASP's force constants, with our own sum, agreed within 3% in two cells.", "cautions": ["Some of these results are doubtful; see the notes after them."], "at_300_k_w_per_m_k": 0.638, "its_standard_error_over_the_cells": 0.01, "by_cell_at_300_k_w_per_m_k": {"1": 0.646, "2": 0.632, "3": 0.63, "4": 0.632, "5": 0.599, "6": 0.689}, "thermal_diffusivity_at_300_k_mm2_per_s": 0.33, "by_temperature_w_per_m_k": {"100 K": 0.344, "150 K": 0.458, "200 K": 0.537, "250 K": 0.595, "300 K": 0.638, "400 K": 0.696, "500 K": 0.731, "600 K": 0.754}, "notes_on_the_results": {"cautions": ["In cells 3 and 4, some interpolated modes away from Γ are imaginary, and are left out."]}}, "minimum_thermal_conductivity": {"method": "Cahill and Pohl's formula, for comparison, with the speeds of sound from Voigt's averages of VASP's r²SCAN+rVV10 elastic constants. For those a learned potential proposed how the ions follow a strain.", "known_error": "For about 75 oxides and nitrides, the value at 300 K was a median 1.0 times the measured one, and 0.7 to 1.6 for eight in ten. Such cells' Young's moduli average about a fifth under the measured ones, so the speeds are probably a tenth low.", "longitudinal_and_transverse_speeds_km_per_s": [5.44, 2.95], "at_300_k_w_per_m_k": 0.95, "at_high_temperature_w_per_m_k": 1.1}, "thermodynamics": {"method": "Our harmonic sums over the same r²SCAN+rVV10 modes of our DFT code, at constant volume.", "known_error": "They weren't checked against measurements. They leave out anharmonicity, expansion, the glass transition and the configurational entropy.", "heat_capacity_j_per_g_k": {"100 K": 0.205, "150 K": 0.3, "200 K": 0.377, "250 K": 0.439, "300 K": 0.489, "400 K": 0.562, "500 K": 0.608, "600 K": 0.639}, "vibrational_entropy_at_300_k_j_per_k_and_mole_of_atoms": 17.8, "zero_point_energy_mev_per_atom": 86.1}, "vibrations": {"method": "Our sums over the same harmonic r²SCAN+rVV10 modes and Allen–Feldman diffusivities of our DFT code, with the cells pooled. A participation ratio is 1 where all atoms share a mode's energy equally.", "known_error": "They weren't checked against measurements. In four cells of various glasses, VASP's wavenumbers agreed within about 5 cm⁻¹ (root mean square). So small a cell describes the lowest band poorly, and overstates a localised mode's participation ratio.", "columns": ["per cent of the modes", "their mean diffusivity in mm²/s", "per cent of the conductivity at 300 K", "their mean participation ratio at Γ", "per cent of the infrared intensity at Γ, by the Born charges of every cell"], "by_wavenumber_per_cm": {"0 to 100": [9.4, 0.561, 23.6, 0.17, 1.2], "100 to 200": [16.7, 0.401, 29.0, 0.3, 5.9], "200 to 300": [12.9, 0.307, 15.9, 0.4, 5.0], "300 to 400": [11.6, 0.285, 11.9, 0.37, 5.4], "400 to 500": [11.3, 0.285, 10.0, 0.39, 9.3], "500 to 600": [7.3, 0.211, 4.1, 0.33, 5.5], "600 to 700": [5.1, 0.106, 1.1, 0.2, 3.9], "700 to 800": [5.6, 0.126, 1.2, 0.19, 11.1], "800 to 900": [6.5, 0.14, 1.2, 0.15, 17.9], "900 to 1000": [6.9, 0.179, 1.2, 0.15, 18.6], "1000 to 1100": [4.3, 0.178, 0.6, 0.1, 10.7], "1100 to 1200": [2.3, 0.098, 0.1, 0.04, 4.9], "1200 to 1300": [0.1, 0.116, 0.0, 0.02, 0.5], "1300 to 1400": [0.1, 0.023, 0.0, 0.02, 0.2]}}, "dielectric_response": {"method": "Perturbation theory in r²SCAN+rVV10 by our DFT code, on a shifted 2×2×2 mesh, with the ions' part from the harmonic modes at Γ. One soft mode can dominate that part in a cell, so these are medians over every cell.", "known_error": "These weren't themselves checked against measurements. In 356 oxide cells both constants were a median 2% above those of a method in VASP, whose static constant erred by about 25% against measured oxides. That one was 1.6 to 1.8 times too high for five of nine films with much La or Zr, and only 0.4 to 0.6 of the four highest measured constants, those of Nb₂O₅, SrTa₂O₆, LaLuO₃ and a bismuth borate.", "electronic_dielectric_constant": 3.37, "static_dielectric_constant": 12.2, "mean_born_charges_e": {"La": 3.9, "N": -2.34, "O": -2.02, "Si": 3.04, "Sr": 2.5}}, "run_times": ["r²SCAN+rVV10 relaxation, perturbation theory with a field and Allen–Feldman sums in our DFT code, 6 runs (97 to 105 atoms): 441 to 581 s each on 16 vCPUs (AMD EPYC)."]}